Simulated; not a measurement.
{"series": "on hydroxylated α-Al₂O₃(0001), with 15.3 bridging OH per nm²: first MCl₄ binds at O–H and loses Cl as HCl; then H₂O replaces the grafted group's Cl with OH, releasing HCl (three times); and in this step the grafted group loses OH as H₂O to another O–H", "what_changes": "the central atom M", "about": "These values are gathered from the members' own records, and the series may have further members that aren't given here. A pair of members is compared in the methods that have both. The methods disagree on it if two put it in opposite orders, each by more than any stated margin, and it's otherwise too close to tell if one is within that margin. Signs are counted likewise. A percentage is null where the mean size is within the margin. Agreement between methods doesn't show that they're right.", "quantities": [{"quantity": "the barrier from the lowest earlier minimum on the surface to the saddle, in eV", "methods_and_checks": ["Plane-wave PAW DFT on slabs in VASP 6.6.1, with no zero-point terms. A learned potential proposed the structures, r²SCAN+rVV10 converged them, and any other method is a single point on those. This sort of step hasn't been checked against measurements. Where 17 of our saddles' energies from the gas were set against experiments, mostly for small molecules on silicon and metals, r²SCAN+rVV10 was off by 0.38 eV on average (70% of their mean size), and too low in 16. On the same structures the error was 0.30 eV (55%) in rev-vdW-DF2, 0.28 eV (51%) in RPBE. These checks, and any counts of repeated searches, are from calculations in our DFT code, another code. On our DFT code's structures for 81 cases, VASP's barriers and energies differed from that code's by a mean 0.016 eV in r²SCAN+rVV10 (1.4% of their mean size), by 0.009 eV or less in HSE06-D3(BJ) and RPBE (under 1%), and by 0.031 eV in rev-vdW-DF2 (3%). In the 38 quickest of 64 cases that were repeated whole, r²SCAN+rVV10's values differed by a median 0.013 eV (1%). But three of those searches ended with another path or site, and had values up to fourfold, or 1.5 eV, apart. RPBE has no dispersion term, so can put a state that dispersion binds, as it does a large adsorbed molecule, far too high. The methods' agreement is therefore also counted without it."], "members": [{"member": "Ge", "note": "Its own record lists a doubt.", "r²SCAN+rVV10": 0.77, "HSE06-D3(BJ)": 0.88, "rev-vdW-DF2": 0.71, "RPBE": 0.9}, {"member": "Si", "r²SCAN+rVV10": 1.39, "HSE06-D3(BJ)": 1.38, "rev-vdW-DF2": 1.22, "RPBE": 1.29}, {"member": "Sn", "note": "Its own record lists a doubt. Its path starts with a bond already parted, so its barrier may be only a later part's. Its largest rise ends at a product far above its lowest.", "r²SCAN+rVV10": 0.6, "HSE06-D3(BJ)": 0.62, "rev-vdW-DF2": 0.54, "RPBE": 0.59}, {"member": "Ti", "r²SCAN+rVV10": 0.57, "HSE06-D3(BJ)": 0.58, "rev-vdW-DF2": 0.54, "RPBE": 0.61}, {"member": "Zr", "note": "Its own record lists a doubt.", "r²SCAN+rVV10": 0.64, "HSE06-D3(BJ)": 0.66, "rev-vdW-DF2": 0.63, "RPBE": 0.75}], "agreement": {"margin": 0.03, "all methods but RPBE": {"on_each_member's_sign": {"agree": 5, "disagree": 0}, "on_each_pair's_order": {"agree": 9, "disagree": 0, "too_close_to_tell": 1}}, "all methods": {"on_each_member's_sign": {"agree": 5, "disagree": 0}, "on_each_pair's_order": {"agree": 9, "disagree": 0, "too_close_to_tell": 1}}, "HSE06-D3(BJ) against r²SCAN+rVV10": {"on_each_member's_sign": {"agree": 5, "disagree": 0}, "on_each_pair's_order": {"agree": 9, "disagree": 0, "too_close_to_tell": 1}, "mean_difference": 0.03, "mean_absolute_difference_as_percent_of_the_mean_size": 4.3, "mean_absolute_difference_in_changes_between_members_as_percent_of_their_mean_size": 13.8}, "rev-vdW-DF2 against r²SCAN+rVV10": {"on_each_member's_sign": {"agree": 5, "disagree": 0}, "on_each_pair's_order": {"agree": 9, "disagree": 0, "too_close_to_tell": 1}, "mean_difference": -0.066, "mean_absolute_difference_as_percent_of_the_mean_size": 8.3, "mean_absolute_difference_in_changes_between_members_as_percent_of_their_mean_size": 19.3}, "RPBE against r²SCAN+rVV10": {"on_each_member's_sign": {"agree": 5, "disagree": 0}, "on_each_pair's_order": {"agree": 9, "disagree": 0, "too_close_to_tell": 1}, "mean_difference": 0.034, "mean_absolute_difference_as_percent_of_the_mean_size": 9.8, "mean_absolute_difference_in_changes_between_members_as_percent_of_their_mean_size": 32.0}}}, {"quantity": "the largest rise on the whole way from the reactants to the products, any desorption included, in eV", "methods_and_checks": ["Plane-wave PAW DFT on slabs in VASP 6.6.1, with no zero-point terms. A learned potential proposed the structures, r²SCAN+rVV10 converged them, and any other method is a single point on those. This sort of step hasn't been checked against measurements. Where 17 of our saddles' energies from the gas were set against experiments, mostly for small molecules on silicon and metals, r²SCAN+rVV10 was off by 0.38 eV on average (70% of their mean size), and too low in 16. On the same structures the error was 0.30 eV (55%) in rev-vdW-DF2, 0.28 eV (51%) in RPBE. These checks, and any counts of repeated searches, are from calculations in our DFT code, another code. On our DFT code's structures for 81 cases, VASP's barriers and energies differed from that code's by a mean 0.016 eV in r²SCAN+rVV10 (1.4% of their mean size), by 0.009 eV or less in HSE06-D3(BJ) and RPBE (under 1%), and by 0.031 eV in rev-vdW-DF2 (3%). In the 38 quickest of 64 cases that were repeated whole, r²SCAN+rVV10's values differed by a median 0.013 eV (1%). But three of those searches ended with another path or site, and had values up to fourfold, or 1.5 eV, apart. RPBE has no dispersion term, so can put a state that dispersion binds, as it does a large adsorbed molecule, far too high. The methods' agreement is therefore also counted without it."], "members": [{"member": "Ge", "note": "Its own record lists a doubt.", "r²SCAN+rVV10": 1.28, "HSE06-D3(BJ)": 1.18, "rev-vdW-DF2": 1.16, "RPBE": 0.9}, {"member": "Si", "r²SCAN+rVV10": 1.39, "HSE06-D3(BJ)": 1.38, "rev-vdW-DF2": 1.25, "RPBE": 1.29}, {"member": "Sn", "note": "Its own record lists a doubt. Its path starts with a bond already parted, so its barrier may be only a later part's. Its largest rise ends at a product far above its lowest.", "r²SCAN+rVV10": 1.56, "HSE06-D3(BJ)": 1.41, "rev-vdW-DF2": 1.37, "RPBE": 0.83}, {"member": "Ti", "r²SCAN+rVV10": 1.07, "HSE06-D3(BJ)": 0.91, "rev-vdW-DF2": 0.92, "RPBE": 0.61}, {"member": "Zr", "note": "Its own record lists a doubt.", "r²SCAN+rVV10": 1.45, "HSE06-D3(BJ)": 1.32, "rev-vdW-DF2": 1.31, "RPBE": 0.81}], "agreement": {"margin": 0.03, "all methods but RPBE": {"on_each_member's_sign": {"agree": 5, "disagree": 0}, "on_each_pair's_order": {"agree": 8, "disagree": 1, "too_close_to_tell": 1}}, "all methods": {"on_each_member's_sign": {"agree": 5, "disagree": 0}, "on_each_pair's_order": {"agree": 5, "disagree": 4, "too_close_to_tell": 1}}, "HSE06-D3(BJ) against r²SCAN+rVV10": {"on_each_member's_sign": {"agree": 5, "disagree": 0}, "on_each_pair's_order": {"agree": 8, "disagree": 1, "too_close_to_tell": 1}, "mean_difference": -0.11, "mean_absolute_difference_as_percent_of_the_mean_size": 8.1, "mean_absolute_difference_in_changes_between_members_as_percent_of_their_mean_size": 30.4}, "rev-vdW-DF2 against r²SCAN+rVV10": {"on_each_member's_sign": {"agree": 5, "disagree": 0}, "on_each_pair's_order": {"agree": 10, "disagree": 0}, "mean_difference": -0.148, "mean_absolute_difference_as_percent_of_the_mean_size": 11.0, "mean_absolute_difference_in_changes_between_members_as_percent_of_their_mean_size": 13.0}, "RPBE against r²SCAN+rVV10": {"on_each_member's_sign": {"agree": 5, "disagree": 0}, "on_each_pair's_order": {"agree": 5, "disagree": 4, "too_close_to_tell": 1}, "mean_difference": -0.462, "mean_absolute_difference_as_percent_of_the_mean_size": 34.2, "mean_absolute_difference_in_changes_between_members_as_percent_of_their_mean_size": 132.2}}}, {"quantity": "the reaction energy, in eV", "methods_and_checks": ["Plane-wave PAW DFT on slabs in VASP 6.6.1, with no zero-point terms. A learned potential proposed the structures, r²SCAN+rVV10 converged them, and any other method is a single point on those. This sort of step hasn't been checked against measurements. Where 17 of our saddles' energies from the gas were set against experiments, mostly for small molecules on silicon and metals, r²SCAN+rVV10 was off by 0.38 eV on average (70% of their mean size), and too low in 16. On the same structures the error was 0.30 eV (55%) in rev-vdW-DF2, 0.28 eV (51%) in RPBE. These checks, and any counts of repeated searches, are from calculations in our DFT code, another code. On our DFT code's structures for 81 cases, VASP's barriers and energies differed from that code's by a mean 0.016 eV in r²SCAN+rVV10 (1.4% of their mean size), by 0.009 eV or less in HSE06-D3(BJ) and RPBE (under 1%), and by 0.031 eV in rev-vdW-DF2 (3%). In the 38 quickest of 64 cases that were repeated whole, r²SCAN+rVV10's values differed by a median 0.013 eV (1%). But three of those searches ended with another path or site, and had values up to fourfold, or 1.5 eV, apart. RPBE has no dispersion term, so can put a state that dispersion binds, as it does a large adsorbed molecule, far too high. The methods' agreement is therefore also counted without it."], "members": [{"member": "Ge", "note": "Its own record lists a doubt.", "r²SCAN+rVV10": 0.79, "HSE06-D3(BJ)": 0.76, "rev-vdW-DF2": 0.72, "RPBE": 0.47}, {"member": "Si", "r²SCAN+rVV10": 1.1, "HSE06-D3(BJ)": 0.95, "rev-vdW-DF2": 0.96, "RPBE": 0.42}, {"member": "Sn", "note": "Its own record lists a doubt. Its path starts with a bond already parted, so its barrier may be only a later part's. Its largest rise ends at a product far above its lowest.", "r²SCAN+rVV10": 1.01, "HSE06-D3(BJ)": 0.9, "rev-vdW-DF2": 0.96, "RPBE": 0.67}, {"member": "Ti", "r²SCAN+rVV10": 0.69, "HSE06-D3(BJ)": 0.57, "rev-vdW-DF2": 0.6, "RPBE": 0.24}, {"member": "Zr", "note": "Its own record lists a doubt.", "r²SCAN+rVV10": 0.97, "HSE06-D3(BJ)": 0.88, "rev-vdW-DF2": 0.93, "RPBE": 0.6}], "agreement": {"margin": 0.03, "all methods but RPBE": {"on_each_member's_sign": {"agree": 5, "disagree": 0}, "on_each_pair's_order": {"agree": 7, "disagree": 0, "too_close_to_tell": 3}}, "all methods": {"on_each_member's_sign": {"agree": 5, "disagree": 0}, "on_each_pair's_order": {"agree": 6, "disagree": 3, "too_close_to_tell": 1}}, "HSE06-D3(BJ) against r²SCAN+rVV10": {"on_each_member's_sign": {"agree": 5, "disagree": 0}, "on_each_pair's_order": {"agree": 9, "disagree": 0, "too_close_to_tell": 1}, "mean_difference": -0.1, "mean_absolute_difference_as_percent_of_the_mean_size": 11.0, "mean_absolute_difference_in_changes_between_members_as_percent_of_their_mean_size": 26.0}, "rev-vdW-DF2 against r²SCAN+rVV10": {"on_each_member's_sign": {"agree": 5, "disagree": 0}, "on_each_pair's_order": {"agree": 7, "disagree": 0, "too_close_to_tell": 3}, "mean_difference": -0.078, "mean_absolute_difference_as_percent_of_the_mean_size": 8.6, "mean_absolute_difference_in_changes_between_members_as_percent_of_their_mean_size": 23.1}, "RPBE against r²SCAN+rVV10": {"on_each_member's_sign": {"agree": 5, "disagree": 0}, "on_each_pair's_order": {"agree": 7, "disagree": 3}, "mean_difference": -0.432, "mean_absolute_difference_as_percent_of_the_mean_size": 47.4, "mean_absolute_difference_in_changes_between_members_as_percent_of_their_mean_size": 79.8}}}]}